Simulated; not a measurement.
{"formula": "Rh3TlSnS2", "space_group": "R-3m", "property": "band gap", "method": {"name": "HSE06, without phonons or spin–orbit coupling, but for the values that name the coupling", "program": "dft", "known_error": "In our tests on 13 compounds of Ru, Rh or Os without moments, to which it gave under 2.3 eV, HSE06's gap was always wider than the measured one, by 0.35 eV on average."}, "notes": ["The change that spin–orbit coupling makes to the gap is from HSE06 made self-consistent with it.", "Coordinates of k are in the reciprocal axes of the conventional cell.", "The remaining notes are on the crystal's structure and ground state.", "The ground state's two gaps alone don't show whether spin–orbit coupling has inverted the bands."], "caution": "Some of these results are doubtful; see the notes after them.", "values": {"band_gap_eV": 0.38, "gap_type": "direct", "valence_top_at": "zone-boundary point k = (0, 0, 1.5)", "conduction_bottom_at": "zone-boundary point k = (0, 0, 1.5)", "least_direct_gap_eV": 0.38, "band_gap_with_spin_orbit_eV": 0.1, "gap_type_with_spin_orbit": "indirect", "least_direct_gap_with_spin_orbit_eV": 0.21}, "structure": {"cell": {"a": 5.637, "c": 13.892}, "sites": [["Rh", "9d", 0.5, 0, 0.5], ["Tl", "3a", 0, 0, 0], ["Sn", "3b", 0, 0, 0.5], ["S", "6c", 0, 0, 0.2838]], "relaxed_in": "r²SCAN", "starting_structure": "a calculated one, made by putting other elements into a structure from the Materials Project or the Crystallography Open Database and relaxing it with the learned potential PET-OMat"}, "ground_state": {"method": "r²SCAN", "program": "dft", "energy_above_hull_meV_per_atom": 0, "band_gap_eV": 0.18, "band_gap_with_spin_orbit_eV": 0.06, "magnetic_order": "none"}, "notes_on_the_results": {"notes": ["In so narrow a gap the coupling may have inverted the bands, which this calculation doesn't check."]}, "run_times": {"this_property": ["HSE06 single point with band energies, 2 runs (7 atoms, 5×5×5 k-mesh): 14 s (bands at 3 k-points) and 34 s (bands at 7 k-points) on 16 vCPUs (Intel Xeon).", "HSE06 single point (7 atoms, 5×5×5 k-mesh): 17 s on 16 vCPUs (Intel Xeon).", "HSE06+SOC single point with band energies, 3 runs (7 atoms, 5×5×5 k-mesh): from 97 s (bands at 2 k-points) to 4.0 min (bands at 3 k-points) on 16 vCPUs, summing to 7.8 min.", "Together these used 2.4 vCPU-hours."]}}